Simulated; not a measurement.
{"material": "amorphous SiO₂/largely crystalline HfO₂ with an oxide layer of 50% Nd and 50% U, at 3.6×10¹⁴ cations/cm²", "family": "thinner and thicker dipole layers between amorphous silica and largely crystalline hafnia", "design": {"dopant": "U", "codopant": "Nd", "share": 50, "cations": 4}, "added_cations_1e14_per_cm2": {"Nd": 1.81, "U": 1.81}, "method": "Learned potentials made this structure. NEP89 quenched the two films, and PET-MAD relaxed them, and then, with every mass set to 25 u, melted the middle of the stack at 5000 K, held it at 3200 K for 4.5 ps, cooled it to 1400 K in 9 ps and then to 100 K, and relaxed it. r²SCAN in our DFT code at 500 eV (PAW, Γ point, dipole correction) then relaxed it for up to 12 steps, towards 0.12 eV/Å. Atoms tagged 0 stayed where the potentials put them, and those tagged 2 moved as one body. The undoped stacks' and crystalline oxides' values were calculated beforehand in our DFT code, with the same PAW files. A threshold shift is the vacuum step of a blank, which is the same stack with a layer of HfO₂, less this stack's. The learned potential is poor for open 4f shells, so it melted La in place of Nd, and only the DFT relaxation tells the two apart. There Nd is trivalent, with its 4f electrons held in the core, so their levels are left out of the gap. The blank's layer has as many cations as this one. What HSE06 adds to the blank is taken from a blank with eight. No cell was tested for whether bonds still join the silica to the hafnia.", "check_against_measurements": "At this dose the method failed its check. With La, Al and Y, mean shifts from the blank were 0.165 V off, where predicting no shift gives 0.166, though the three came out in the measured order. From the stack with no layer, which wasn't the check's zero, they were 0.05 V off. The measured values were interpolated or scaled from other doses, and the other elements and quantities are unchecked at this one. No measured shift was compared for Nd. No measured shift was compared for U.", "limits": "There is no silicon channel, gate metal or fixed charge, and the layer was put at the interface by hand. The potentials have no explicit long-range electrostatics. PET-MAD's energies favour large dipoles more than r²SCAN's do, so it probably exaggerates differences between layers. The slab's free faces can set its gap. The melt's height is fixed by an assumed volume for each oxide, which the added thickness mostly repeats.", "note": "This is one small glass. Its step scatters from glass to glass by 0.6 to 1.2 V, depending on the layer, so only the mean of many is a prediction. A state's shares are as our DFT code divides it among the atoms, and another division would give other shares.", "caution": "Some of these results are doubtful; see the notes after them.", "zero_of_the_shifts": "The blank only adds HfO₂ to HfO₂, which should shift nothing, yet its vacuum step lies 0.21 ± 0.05 V from that of the stack with no layer, for an unknown cause. So the zero of these shifts is unsure by about that much, and those from the blank were mostly more negative than the measured ones.", "threshold_shift_of_all_cells_V": {"mean": -0.228, "standard_error": 0.063, "cells": 125, "mean_from_the_stack_with_no_layer": -0.016}, "r2SCAN": {"vacuum_step_hafnia_less_silica_eV": -2.144, "slab_gap_eV": 1.68, "highest_filled_state_shares": {"O": 0.95, "Si": 0.03, "Hf": 0.0, "U": 0.0, "Nd": 0.01}, "lowest_empty_state_shares": {"O": 0.1, "Si": 0.0, "Hf": 0.0, "U": 0.89, "Nd": 0.0}, "threshold_shift_V": 1.084, "largest_force_left_eV_per_angstrom": 0.058, "dopants": {"Nd": {"effective_coordination_number": 4.94, "oxygen_bond_angstrom": 2.337, "share_of_its_oxygens_on_Si": 0.27, "share_of_its_oxygens_on_Hf": 0.73}, "U": {"effective_coordination_number": 3.87, "oxygen_bond_angstrom": 1.962, "share_of_its_oxygens_on_Si": 0.3, "share_of_its_oxygens_on_Hf": 0.6}}, "Si_O_Si_bridges": 42, "oxygens_on_one_Si": 12, "O_O_bonds": 0}, "structure_from_the_learned_potentials": {"cell_angstrom": [10.5, 10.5, 28.0], "elements": "O O Si O O O O Si Si O O Si O O O Si O O Si Si Si O O Si O O O Si O O Si Si O O O O O Si Si O O O Si Si O O Si O O Si O O O O O O O O O Si O Si Si O O O O Si Si O O Si Hf O O O Hf Hf O O O Hf O Hf O Hf Hf O O Hf Hf O O O O Hf O O O O Hf Hf O Hf Hf O O O O O O O O O Hf Hf Hf Hf O O O O O Hf O O Hf O O O O Hf O O O Hf Hf O O O Hf O O O O U O O O O O O O Nd U O Nd", "tags": "1000101110101100011011011111001100111011010100010001010111100101000010001122121211112122222221222112121221121122111212221221111111121222112212211111111111111", "positions_angstrom": [[9.532, 2.629, 10.379], [0.514, 7.755, 7.897], [7.578, 5.099, 5.935], [5.448, 2.96, 7.29], [10.057, 0.114, 11.014], [6.96, 9.418, 5.718], [8.092, 10.127, 12.725], [7.661, 5.62, 15.702], [2.58, 0.589, 9.295], [1.35, 4.02, 5.351], [4.018, 7.433, 14.218], [0.034, 3.964, 6.336], [1.258, 1.502, 9.458], [4.325, 9.399, 12.55], [3.249, 5.728, 5.581], [6.077, 6.374, 8.189], [7.47, 6.648, 5.362], [10.258, 6.208, 10.032], [10.223, 1.26, 9.888], [3.808, 7.034, 6.346], [5.863, 4.603, 10.373], [5.655, 4.559, 11.946], [5.039, 7.69, 5.517], [7.982, 2.754, 10.837], [3.018, 5.8, 11.494], [7.12, 1.466, 10.408], [7.336, 3.988, 10.062], [8.801, 9.627, 11.368], [6.71, 7.757, 7.622], [0.316, 5.029, 7.527], [6.753, 0.11, 9.635], [3.493, 8.928, 13.831], [4.504, 6.445, 7.719], [2.979, 3.756, 7.422], [7.353, 4.221, 16.529], [2.944, 0.045, 10.762], [0.341, 6.893, 13.064], [4.164, 3.02, 8.246], [0.073, 7.179, 11.379], [7.874, 2.86, 12.454], [4.05, 3.232, 5.099], [2.14, 6.21, 9.026], [5.555, 2.891, 5.683], [0.622, 8.114, 14.186], [9.461, 0.794, 8.529], [3.743, 1.508, 8.655], [9.966, 0.881, 7.0], [5.38, 10.061, 10.21], [0.534, 10.145, 6.687], [2.902, 4.169, 5.831], [2.411, 9.718, 8.427], [6.017, 6.116, 9.766], [6.595, 4.036, 5.171], [1.143, 7.6, 15.689], [0.008, 2.388, 6.723], [7.919, 1.82, 19.231], [7.862, 9.529, 10.058], [3.879, 7.999, 10.289], [1.457, 7.873, 10.944], [0.559, 6.25, 8.538], [9.084, 4.483, 5.77], [4.122, 9.452, 10.947], [1.488, 8.949, 7.341], [4.658, 3.827, 9.569], [8.576, 0.774, 6.19], [6.12, 1.372, 5.508], [6.996, 5.216, 7.471], [7.029, 0.372, 6.444], [2.682, 6.903, 10.404], [2.605, 8.134, 6.455], [6.599, 0.377, 8.069], [6.583, 7.89, 5.998], [5.004, 0.916, 16.07], [7.576, 9.522, 19.16], [6.467, 5.5, 22.893], [1.548, 0.252, 21.087], [6.841, 3.676, 18.405], [2.659, 8.999, 21.369], [8.496, 6.688, 16.568], [9.324, 3.75, 20.889], [10.343, 2.24, 18.228], [4.292, 6.938, 18.802], [1.897, 9.012, 13.661], [3.72, 3.598, 18.775], [4.024, 2.002, 22.858], [5.239, 7.877, 15.874], [0.072, 0.249, 22.475], [4.078, 0.253, 20.893], [9.273, 2.002, 22.849], [2.662, 2.002, 21.378], [7.909, 5.499, 21.366], [9.272, 5.505, 22.845], [6.468, 8.995, 22.894], [1.067, 2.19, 15.425], [1.216, 2.0, 22.901], [5.323, 0.246, 22.478], [4.075, 3.749, 20.894], [2.517, 2.082, 19.286], [5.995, 7.62, 17.798], [6.794, 3.748, 21.087], [1.206, 8.427, 17.749], [5.322, 7.247, 22.472], [2.8, 8.455, 18.99], [5.322, 3.748, 22.479], [7.91, 1.999, 21.371], [2.971, 5.477, 19.336], [0.442, 3.235, 12.778], [1.545, 3.75, 21.088], [6.216, 6.242, 15.217], [9.86, 8.719, 18.407], [9.322, 7.249, 20.882], [6.795, 0.248, 21.084], [5.306, 3.318, 14.58], [4.097, 9.694, 15.16], [6.154, 0.616, 18.908], [0.07, 3.75, 22.477], [7.971, 8.432, 17.444], [2.659, 5.502, 21.372], [1.214, 5.502, 22.895], [9.326, 0.254, 20.887], [6.996, 8.91, 15.618], [4.073, 7.247, 20.888], [6.467, 1.996, 22.898], [1.653, 1.871, 17.294], [8.638, 10.38, 16.863], [3.666, 2.104, 16.862], [9.534, 0.397, 18.583], [3.587, 6.854, 16.868], [5.349, 2.404, 19.247], [2.078, 4.003, 17.49], [0.854, 6.463, 17.982], [0.07, 7.249, 22.469], [2.039, 4.881, 14.614], [1.541, 7.25, 21.077], [4.025, 8.998, 22.844], [7.909, 8.999, 21.364], [1.911, 5.7, 16.415], [1.0, 10.488, 17.66], [6.793, 7.249, 21.076], [1.216, 8.997, 22.894], [8.282, 10.292, 14.691], [9.274, 9.0, 22.839], [4.023, 5.502, 22.849], [10.444, 4.614, 16.154], [6.476, 1.804, 17.114], [7.139, 2.91, 14.391], [8.368, 4.864, 14.406], [5.28, 4.952, 18.407], [8.832, 1.934, 14.752], [9.304, 8.119, 11.542], [5.109, 10.119, 17.561], [6.442, 0.899, 14.55], [8.05, 5.07, 19.176], [4.07, 5.22, 13.324], [0.132, 3.762, 14.446], [9.868, 9.069, 14.507], [10.301, 4.572, 18.822]]}, "structure_after_r2SCAN": {"cell_angstrom": [10.5, 10.5, 28.0], "elements": "O O Si O O O O Si Si O O Si O O O Si O O Si Si Si O O Si O O O Si O O Si Si O O O O O Si Si O O O Si Si O O Si O O Si O O O O O O O O O Si O Si Si O O O O Si Si O O Si Hf O O O Hf Hf O O O Hf O Hf O Hf Hf O O Hf Hf O O O O Hf O O O O Hf Hf O Hf Hf O O O O O O O O O Hf Hf Hf Hf O O O O O Hf O O Hf O O O O Hf O O O Hf Hf O O O Hf O O O O U O O O O O O O Nd U O Nd", "tags": "1000101110101100011011011111001100111011010100010001010111100101000010001122121211112122222221222112121221121122111212221221111111121222112212211111111111111", "positions_angstrom": [[9.513, 2.519, 10.438], [0.514, 7.755, 7.897], [7.578, 5.099, 5.935], [5.448, 2.96, 7.29], [10.073, -0.016, 10.978], [6.96, 9.418, 5.718], [8.1, 9.907, 12.67], [7.566, 5.137, 15.584], [2.608, 0.568, 9.31], [1.35, 4.02, 5.351], [3.965, 7.007, 14.081], [0.034, 3.964, 6.336], [1.274, 1.452, 9.526], [4.227, 9.122, 12.521], [3.249, 5.728, 5.581], [6.077, 6.374, 8.189], [7.47, 6.648, 5.362], [10.239, 6.099, 9.993], [10.233, 1.182, 9.904], [3.808, 7.034, 6.346], [5.894, 4.561, 10.357], [5.693, 4.503, 11.928], [5.039, 7.69, 5.517], [7.948, 2.61, 10.828], [3.018, 5.662, 11.482], [7.096, 1.318, 10.42], [7.338, 3.868, 10.064], [8.83, 9.478, 11.297], [6.71, 7.757, 7.622], [0.316, 5.029, 7.527], [6.763, -0.023, 9.606], [3.42, 8.51, 13.752], [4.504, 6.445, 7.719], [2.979, 3.756, 7.422], [7.248, 3.736, 16.41], [3.024, -0.012, 10.755], [0.265, 6.539, 12.979], [4.164, 3.02, 8.246], [0.059, 6.999, 11.352], [7.817, 2.618, 12.454], [4.05, 3.232, 5.099], [2.128, 6.152, 9.013], [5.555, 2.891, 5.683], [0.558, 7.68, 14.155], [9.461, 0.794, 8.529], [3.743, 1.508, 8.655], [9.966, 0.881, 7.0], [5.431, 9.863, 10.22], [0.534, 10.145, 6.687], [2.902, 4.169, 5.831], [2.411, 9.718, 8.427], [6.068, 6.074, 9.762], [6.595, 4.036, 5.171], [1.074, 7.06, 15.611], [0.008, 2.388, 6.723], [7.875, 1.218, 19.106], [7.912, 9.409, 9.97], [3.842, 7.886, 10.213], [1.449, 7.72, 10.987], [0.559, 6.25, 8.538], [9.084, 4.483, 5.77], [4.12, 9.307, 10.911], [1.488, 8.949, 7.341], [4.661, 3.815, 9.571], [8.576, 0.774, 6.19], [6.12, 1.372, 5.508], [6.996, 5.216, 7.471], [7.029, 0.372, 6.444], [2.678, 6.777, 10.406], [2.605, 8.134, 6.455], [6.599, 0.377, 8.069], [6.583, 7.89, 5.998], [4.947, 0.396, 15.979], [7.514, 8.919, 19.066], [6.431, 4.894, 22.766], [1.512, -0.354, 20.96], [6.795, 3.104, 18.283], [2.623, 8.393, 21.242], [8.426, 6.183, 16.44], [9.288, 3.144, 20.762], [10.308, 1.674, 18.124], [4.232, 6.327, 18.674], [1.82, 8.61, 13.671], [3.67, 3.004, 18.642], [3.988, 1.396, 22.73], [5.16, 7.388, 15.783], [0.036, -0.358, 22.347], [4.042, -0.354, 20.766], [9.237, 1.395, 22.722], [2.626, 1.395, 21.251], [7.873, 4.893, 21.238], [9.236, 4.898, 22.718], [6.432, 8.389, 22.767], [0.999, 1.598, 15.326], [1.18, 1.394, 22.774], [5.287, -0.36, 22.351], [4.039, 3.143, 20.767], [2.475, 1.481, 19.166], [5.922, 7.061, 17.685], [6.758, 3.141, 20.959], [1.128, 7.828, 17.66], [5.286, 6.641, 22.345], [2.739, 7.861, 18.888], [5.286, 3.142, 22.352], [7.874, 1.393, 21.244], [2.905, 4.876, 19.21], [0.517, 2.553, 12.73], [1.509, 3.144, 20.961], [6.112, 5.748, 15.116], [9.782, 8.165, 18.294], [9.286, 6.642, 20.755], [6.759, -0.358, 20.957], [5.225, 2.881, 14.392], [4.01, 9.2, 15.126], [6.118, 0.041, 18.821], [0.034, 3.143, 22.35], [7.892, 7.897, 17.327], [2.623, 4.895, 21.244], [1.178, 4.896, 22.768], [9.29, -0.353, 20.76], [6.916, 8.404, 15.494], [4.037, 6.641, 20.76], [6.431, 1.39, 22.771], [1.595, 1.266, 17.202], [8.535, 9.871, 16.794], [3.605, 1.572, 16.768], [9.491, -0.181, 18.486], [3.503, 6.275, 16.748], [5.308, 1.818, 19.122], [1.994, 3.415, 17.395], [0.748, 5.87, 17.881], [0.034, 6.643, 22.342], [1.971, 4.343, 14.494], [1.505, 6.644, 20.95], [3.989, 8.391, 22.717], [7.873, 8.392, 21.236], [1.82, 5.117, 16.323], [0.95, 9.895, 17.559], [6.757, 6.643, 20.949], [1.18, 8.39, 22.767], [8.213, 9.82, 14.632], [9.238, 8.394, 22.712], [3.987, 4.896, 22.722], [10.382, 4.031, 16.036], [6.426, 1.323, 16.966], [7.057, 2.441, 14.36], [8.29, 4.386, 14.316], [5.227, 4.369, 18.304], [8.753, 1.467, 14.734], [9.328, 7.981, 11.524], [5.116, 9.572, 17.439], [6.355, 0.443, 14.454], [8.055, 4.452, 19.038], [4.012, 4.848, 13.244], [0.102, 3.16, 14.34], [9.797, 8.614, 14.511], [10.296, 3.941, 18.73]]}, "notes_on_the_results": {"known_limit": "Where our DFT code holds a lanthanide's 4f shell in the core, it uses pslibrary's PAW files with an added f projector. That projector was set by agreement with VASP, so a repeat in VASP isn't wholly independent. "}, "run_times": ["melt and quench of 2 cells with the learned potential PET-MAD, 64 runs (157 atoms): 1,991 to 5,179 s each on 4 vCPUs (AMD EPYC, Intel Xeon).", "r²SCAN relaxation in our DFT code, 126 runs (157 atoms): 367 to 2,082 s each on 16 vCPUs (AMD EPYC, Intel Xeon).", "HSE06 single point in our DFT code, 4 runs (157 atoms): 545 to 947 s each on 16 vCPUs (AMD EPYC)."]}